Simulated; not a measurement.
{"formula": "Sr2NiB10", "space_group": "Pbam", "property": "orbital make-up of the electronic states", "method": {"name": "r²SCAN, with Löwdin's projections of the states", "program": "our DFT code", "known_error": "In our tests on 61 crystals, our DFT code and VASP agreed within 0.05 eV on a centre and 1 point on a share nine times in ten, but another choice of orbitals often changes a share by 10 to 60% of itself, and typically moves a centre by 0.1 eV, or by 0.3 for an early metal's d and 0.7 for a metal's p."}, "notes": ["Our DFT code projects the states on free atoms' orbitals, made orthogonal by Löwdin's method, and our own script averages over energy, so counts and shares are approximate.", "A shell's centre is the mean energy of the middle 80% of its filled states, over all its element's atoms, and its marks are the means around their 10% and 90% points. Its count includes its share of the bonds, so a formally empty shell has one too.", "Energies are from the Fermi level, and states are counted down to −12 eV, or −17 for B 2p. A shell may have gaps between its marks, so its centre is a mean and needn't be a level. Weight in a distant band can pull a mark far out, and the centre too.", "Densities of states are of both spins, and are converged to about 5%, except beside narrow peaks and in dips. Those at the Fermi level are averaged over about 0.1 eV, so beside a steep edge they take in its tail.", "The rest of the states lies in shells that aren't named, such as most elements' outer s, or in no orbital, as between the atoms. Most metals' empty p shells aren't projected on, so their neighbours' counts and shares take in part of that weight.", "The empty d shell of Sr is projected on for the shares, and not for the counts.", "The d shell of Sr is wide enough to take in part of the neighbours' states, so its weight at the Fermi level can be too high."], "values": {"filled_shells": {"Ni 3d": {"electrons_per_atom": 8.6, "centre_eV": -2.76, "lower_mark_eV": -4.5, "upper_mark_eV": -1.5}, "B 2p": {"electrons_per_atom": 2.6, "centre_eV": -4.23, "lower_mark_eV": -9.9, "upper_mark_eV": -1.2}}, "states_at_the_fermi_level_per_eV_per_atom": 0.063, "mean_states_per_eV_per_atom_in_ranges_from_the_fermi_level": {"−1.5 to 0 eV": 0.25, "−0.3 to 0 eV": 0.063, "0 to 0.3 eV": 0.05, "0 to 1.5 eV": 0.15}, "shares_at_the_fermi_level_percent": {"B 2p": 68, "Ni 3d": 17, "Sr 4d": 12, "the rest": 3}, "states_at_the_fermi_level_per_eV_per_atom_of_its_element": {"Sr 4d": 0.049, "Ni 3d": 0.14, "B 2p": 0.055}}, "structure": {"cell": {"a": 5.687, "b": 11.289, "c": 4.249}, "sites": [["Sr", "4g", 0.1908, 0.3636, 0], ["Ni", "2b", 0, 0, 0.5], ["B", "4h", 0.0295, 0.1866, 0.5], ["B", "4h", 0.1287, 0.5424, 0.5], ["B", "4h", 0.1656, 0.6972, 0.5], ["B", "8i", 0.1956, 0.1119, 0.2045]], "relaxed_in": "r²SCAN", "starting_structure": "a calculated one from the Alexandria database"}, "ground_state": {"method": "r²SCAN", "program": "our DFT code", "energy_above_hull_meV_per_atom": 60, "magnetic_order": "none"}, "notes_on_the_results": {"notes": ["Within 1.5 eV of the Fermi level the density of states, per eV and atom and averaged over about 0.1 eV, is highest (0.47) at the lower end of that range. Within 1.5 eV of the Fermi level it is lowest (0.049) at +0.20 eV."]}, "run_times": {"this_property": ["Our DFT code, r²SCAN single point with density of states, 2 runs (26 atoms, 216 k-points, 1,152-point k-mesh for the density of states): 45 to 48 s each on 16 vCPUs (AMD EPYC).", "Of these, the runs added for the analysis of the shells (methods run: r²SCAN) used 12 vCPU-minutes.", "Of these, the runs added for the analysis of the Fermi level (methods run: r²SCAN) used 13 vCPU-minutes.", "A calculation may also rest on runs that weren't added for it."]}}